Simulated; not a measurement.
{"formula": "Mn3Ge", "space_group": "Pm-3m", "property": "surface energy and work function", "of": {"face": "(1 0 0)", "terminations": ["2 Mn, with Ge at 1.80 Å beneath it as cut", "Mn, with Ge at 0.14 Å beneath it as cut"]}, "method": {"name": "r²SCAN on a slab", "program": "dft", "known_error": "In our r²SCAN tests on four faces of Fe and Ni, work functions were 0.25 to 1.0 eV too low, and Fe's mean surface energy matched measurement; other magnets' are untested."}, "notes": ["The slab was started in the crystal's magnetic order, and no other was tried at the face.", "The surface stress is rough: in our test on one face of a metal, it went from 0.8 to 1.9 N/m with the mesh and the thickness.", "The moments are sizes, for each element's outermost atoms, however deep those lie. Each is within a sphere whose radius is about 0.4 of its atom's shortest bond, so a change in that bond at the face changes the value by that alone.", "The cut breaks 27.2 Mn–Ge (2.74 Å) and 27.2 Mn–Mn (2.64 Å) bonds per nm², for the two new faces together.", "The slab's two sides differ, so its energy and stress are their means, and any pair of numbers is in the order of the terminations.", "The slab is bare and stoichiometric. A learned potential (PET-OMat) chose its cut and starting positions, from which r²SCAN relaxed it, with its middle held. A reconstruction may have been missed, and no other thickness was tried.", "The remaining notes are on the crystal's structure and ground state.", "A real form can lie above another if it is made at high pressure or temperature. DFT can also misrank two forms, as r²SCAN puts rutile above anatase, and hcp Co above bcc.", "A non-collinear magnetic order, of which none was calculated, may be lower.", "r²SCAN can give a metal moments that are too large, or that the real one lacks, and can choose the wrong order.", "r²SCAN's large moments on Mn made several metals' volumes over 5% too large in our tests."], "caution": "The crystal's structure or ground state is in some doubt; see the notes after the results.", "values": {"mean_surface_energy_J_per_m2": 1.58, "work_function_eV": [4.21, 4.01], "mean_tensile_surface_stress_averaged_over_directions_N_per_m": 1.1, "outer_atoms_move_out_from_slab_middle_A": [{"Mn": 0.1}, {"Mn": 0.08}], "moment_within_spheres_of_topmost_atoms_μB": [{"Mn": 4.0}, {"Mn": 4.05}], "their_moment_within_spheres_in_the_crystal_μB": [{"Mn": 3.32}, {"Mn": 3.51}]}, "structure": {"cell": {"a": 3.809}, "sites": [["Mn", "3c", 0, 0.5, 0.5], ["Ge", "1a", 0, 0, 0]], "relaxed_in": "r²SCAN", "starting_structure": "a calculated one from the Materials Project", "slab": {"atoms": 16, "thickness_A": 15.0, "surface_cell": {"a": 3.84, "b": 3.84, "gamma": 90.0}}}, "ground_state": {"method": "r²SCAN", "program": "dft", "energy_above_hull_meV_per_atom": 21, "magnetic_order": "antiferromagnetic"}, "notes_on_the_results": {"notes": ["Another cut of this face gives 1.53 J/m², as the mean of its two sides.", "The remaining notes are on the crystal's structure and ground state.", "Another structure of this formula, one from our own calculations in space group I4/mmm, lies 15 meV per atom below the crystal.", "In its magnetic order, a distortion strains the crystal by up to 1.4% and shifts atoms by up to 0.07 Å, which is averaged out in the structure that is given."]}, "run_times": {"this_property": ["The learned potential PET-OMat, first guess at the structure, which DFT may not use (8 atoms): 10 s on 4 vCPUs (Intel Xeon).", "The learned potential PET-OMat, screening and relaxations of candidate slabs, 3 runs (at most 96 atoms): from 34 s (1 face) to 56 s (8 faces) on 16 vCPUs, summing to 2.2 min.", "r²SCAN relaxation in a fixed cell, 5 runs (spin-polarised, cell with vacuum): from 31 s (16 atoms, 100 k-points, 5 steps) to 2.2 min (32 atoms, 35 k-points, 6 steps) on 16 vCPUs (AMD EPYC), summing to 7.1 min.", "r²SCAN single point (40 atoms, 60 k-points, spin-polarised, cell with vacuum): 6 s on one H100 GPU.", "r²SCAN single point, 3 runs (8 atoms, spin-polarised): from 48 s (2,025 k-points) to 5.6 min (1,800 k-points) on 4 vCPUs (Intel Xeon), summing to 8.9 min.", "r²SCAN single point, 4 runs (spin-polarised, cell with vacuum): from 26 s (16 atoms, 225 k-points) to 2.4 min (32 atoms, 80 k-points) on 16 vCPUs (AMD EPYC), summing to 5.9 min.", "Together these used 4.7 vCPU-hours and 6 s of an H100.", "These runs were for 5 cuts of its faces together."]}}